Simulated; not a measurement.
{"formula": "Mn3Sn", "space_group": "P6_3/mmc", "property": "the elastic constants, and the bulk, shear and Young's moduli", "method": {"name": "small strains, starting from the crystal as relaxed in RPBE", "program": "our DFT code", "run_in": "RPBE", "as_run": ["Our DFT code strained the relaxed crystal, in RPBE."], "in_general": "The cell is strained slightly along each independent direction, its atoms are relaxed, and the elastic constants are read from the stresses, in the ground state's own method and magnetic order. The moduli are Hill's means for a dense polycrystal at 0 K. They say how a perfect crystal gives at first, and nothing of when it yields or breaks. Our DFT code, VASP or ABINIT gives the forces and stresses, and our own scripts fit the constants to them. Outside our DFT code they also relax the atoms, and they correct VASP's stress for its cutoff.", "caveats": ["Real crystals have a little extra Mn on the Sn sites. This is the ideal Mn₃Sn."]}, "notes": ["Our DFT code strained the relaxed crystal, in RPBE."], "structure": {"cell": {"a": 5.621, "c": 4.53}, "sites": [["Mn", "6h", 0.8435, 0.687, 0.25], ["Sn", "2c", "1/3", "2/3", 0.25]], "relaxed_in": "RPBE", "starting_structure": "a measured one from the Crystallography Open Database"}, "values": {"bulk_modulus_in_GPa": 75, "shear_modulus_in_GPa": 52, "Young's_modulus_in_GPa": 127}, "notes_on_the_results": {"notes": ["Elastic constants in GPa (atoms relaxed under strains of about 2%, x along a and y in the plane of a and b, averaged over magnetic domains): C₁₁ = 162, C₁₂ = 51.9, C₁₃ = 32.5, C₃₃ = 126, C₄₄ = 48.5.", "A polycrystal, by Hill's mean: bulk modulus 75.0 GPa, shear modulus 52.4 GPa, Young's modulus 127 GPa, Poisson's ratio 0.22."], "on_the_method": {"caveats": ["Its ground state is ferrimagnetic by opposed spins, unequal in size or number, on sites that are all alike in the starting structure."]}}, "run_times": {"this_calculation": ["Our DFT code, RPBE relaxation in a fixed cell for the elastic constants, 7 runs (8 atoms, 2,160 k-points, spin-polarised): from 1.9 min to 12 min (both of those: 4 steps) on 16 vCPUs, summing to 34 min."]}}